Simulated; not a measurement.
{"formula": "Rb3CoRh2S6", "space_group": "C2/m", "property": "spin–orbit splittings at the band edges", "method": {"name": "r²SCAN with spin–orbit coupling", "program": "dft", "known_error": "In our tests on 11 semiconductors with no atom heavier than tellurium, r²SCAN's split-off energies were typically 5% under the measured ones (in Carrier and Wei, arXiv:cond-mat/0403409), while its gaps are usually too narrow, and its spin splittings have had only one test against measurement (Sakano et al., arXiv:1205.3005)."}, "notes": ["The bands, and so the gap, were made self-consistent with spin–orbit coupling, with no atom moved.", "The crystal has an inversion, which with time reversal keeps every level twofold, so no band's spins are split.", "Coordinates of k are in the reciprocal axes of the conventional cell.", "The remaining notes are on the crystal's structure and ground state.", "The gap in r²SCAN is typically 20 to 30% too narrow, by our tests."], "structure": {"cell": {"a": 6.316, "b": 10.939, "c": 7.433, "beta": 106.45}, "sites": [["Rb", "2a", 0, 0, 0], ["Rb", "4g", 0, 0.3302, 0], ["Co", "2d", 0, 0.5, 0.5], ["Rh", "4h", 0, 0.1667, 0.5], ["S", "4i", 0.2285, 0, 0.6592], ["S", "8j", 0.2149, 0.3378, 0.658]], "relaxed_in": "r²SCAN", "starting_structure": "a calculated one from the Alexandria database"}, "values": {"r²SCAN_gap_without_the_coupling_eV": 1.26, "r²SCAN_gap_with_the_coupling_eV": 1.26, "valence_top_at": "near k = (0.27, 0.02, −0.51)", "conduction_bottom_at": "near k = (0.49, 0, −0.42)", "valence_spin_splitting_meV": 0, "valence_spin_splitting_coefficient_α_eV_Å": 0, "conduction_spin_splitting_meV": 0, "conduction_spin_splitting_coefficient_α_eV_Å": 0}, "ground_state": {"method": "r²SCAN", "program": "dft", "energy_above_hull_meV_per_atom": 34, "magnetic_order": "none"}, "notes_on_the_results": {"notes": ["Without the coupling, neither edge is a threefold level that lies clear of the other bands, so no split-off energy is given."]}, "run_times": {"this_property": ["r²SCAN+SOC single point with band energies (12 atoms, 45 k-points, with a search for the band edges over many further k-points): 28 s on 16 vCPUs (Intel Xeon)."]}}